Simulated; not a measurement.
{"formula": "Li2AgAl2", "space_group": "R-3m", "property": "plasma frequency and Fermi velocity", "method": {"name": "r²SCAN", "program": "The DFT code and BoltzTraP2 26.3.1", "known_error": "In our tests on 28 metals, its plasma frequencies missed the measured ones by 13% in the median and were mostly too high, most of all in the magnets Fe and FeSn, at 1.7 and 2.6 times the measured."}, "notes": ["BoltzTraP2 interpolated the bands from 280 irreducible k-points. The sums over the Fermi surface are at 300 K, without spin–orbit coupling. The plasma frequency is Drude's, unscreened. All electrons are taken to have one mean free path λ, which isn't calculated. Correlations that make electrons heavier are left out."], "structure": {"cell": {"a": 4.389, "c": 13.662}, "sites": [["Li", "6c", 0, 0, 0.1961], ["Ag", "3a", 0, 0, 0], ["Al", "6c", 0, 0, 0.3966]], "relaxed_in": "r²SCAN", "starting_structure": "a calculated one from the Alexandria database"}, "values": {"plasma_frequency_eV": 6.41, "rms_fermi_velocity_1e5_m_per_s": 11.8, "resistivity_times_mean_free_path_1e-16_ohm_m2": 14.3, "lowest_plasma_frequency_eV": 5.69, "highest_plasma_frequency_eV": 6.74, "resistivity_times_mean_free_path_along_best_axis_1e-16_ohm_m2": 13.0, "resistivity_times_mean_free_path_along_worst_axis_1e-16_ohm_m2": 18.2}, "ground_state": {"method": "r²SCAN", "program": "dft", "energy_above_hull_meV_per_atom": 0, "magnetic_order": "none"}, "notes_on_the_results": {"notes": ["The plasma frequency is 6.74 eV in the ab plane and 5.69 along c, with a root mean square of 6.41. On their own k-mesh, these sums have 0.17 states per eV and atom at the Fermi level.", "The resistivity times λ is 13.0 × 10⁻¹⁶ Ω m² in the ab plane and 18.2 along c, with a harmonic mean of 14.3."]}, "run_times": {"this_property": ["r²SCAN single point with band energies, 3 runs (5 atoms, 675 k-points): from 5 s (bands at 280 k-points) to 9 s (bands at 146 k-points) on 4 vCPUs, summing to 20 s.", "BoltzTraP2, band interpolation and Boltzmann transport, 2 runs (5 atoms, 3 bands): 6 s (146 irreducible k-points) and 6 s (280 irreducible k-points) on 4 vCPUs (AMD EPYC).", "Together these used 2.1 vCPU-minutes."]}}